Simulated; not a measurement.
{"step": "CH2C(C)OH* → CHC(C)OH* + H*", "face": "Rh(211)", "about": "Part of a network of reactions for the thermal atomic layer deposition of Rh on itself. The slab was cut from the crystal at rev-vdW-DF2's lattice (a = 3.811 Å), and is 8.4 Å thick, with its lowest 50% of atoms held. It has (111) terraces three atoms wide, between (100) steps. In rev-vdW-DF2's tests of this slab with Cl, CO and an adatom, a finer k-mesh than the energies' moved an energy of adsorption by up to 0.02 eV (1.3%), a wider cell (where the site was the same) by 0.006 eV (0.4%), and more held layers by 0.03 eV (1.7%), where the percentages are of those energies' mean size. The clean slab has no moment in rev-vdW-DF2, but r²SCAN+rVV10 has a magnetic state that is 2 meV an atom lower, which isn't used.", "method": "Plane-wave PAW DFT in our DFT code. rev-vdW-DF2 made the structures and vibrations, from starts that learned potentials proposed, and r²SCAN+rVV10, optB88-vdW and RPBE are single points on those structures. optB88-vdW is close kin to rev-vdW-DF2, so their agreement shows little, and RPBE has no dispersion, so it binds large fragments too weakly. A star marks what is adsorbed. Each fragment is alone in its cell on a clean face, where a film that grows is crowded and rough. Energies are electronic, with no zero-point energy unless they say so. The slab is Rh72, with its lowest 36 atoms held, in a cell of 1.07 nm² by 25 Å, with a dipole correction. Its k-mesh is 2×2 shifted for structures and 3×3 for energies, which are extrapolated from a Gaussian smearing of 0.2 eV. Each energy had a search for lower electronic states. rev-vdW-DF2's also tested for a magnet, and the other methods have spin only where it found one. Wavenumbers are with the slab held still, so by the reduced mass the stretch of a bond to one of its atoms is too low, by up to about half where that atom is much the lighter. Reactants and products are each at their lowest found, and apart, from runs that aren't among those timed here. Atoms count as bonded within 1.22 times the sum of their covalent radii plus 0.1 Å, and hollows of different stacking aren't told apart.", "search": "The learned potential PET-MAD began 18 scans and 40 guesses with the bonds half made, and refined the lowest, which it also tried at 24 other places. Another learned potential climbed from 32 copies of the lowest tops. DFT tried 2 of the lowest paths, and a lower one may exist. Moves between sites and conformers are taken to be faster than the step. One calculator jumped between all these structures, which is the likely cause of any warning on its trajectory's energy.", "known_errors": ["Against 15 barriers of small molecules on Ru, Rh, Ir and NiAl, derived from measurements (three are those of functionals that match molecular beams, one of them RPBE), the mean absolute error was 0.41 eV (46% of the mean size) in rev-vdW-DF2, 0.50 (55%) in r²SCAN+rVV10, 0.35 (39%) in optB88-vdW and 0.16 (18%) in RPBE. On average rev-vdW-DF2 put the 7 from the gas 0.56 eV (77%) too low, the 5 splittings on the surface 0.29 eV (31%) too low and the 3 recombinations 0.28 eV (22%) too high. In rev-vdW-DF2, 29 differences between them of over 0.2 eV (0.87 on average) were 58% off, and 86% had the right sign. So rev-vdW-DF2 missed our pass mark (0.2 eV and 25%, with differences under 50% off and 85% right in sign). RPBE met it. Trends between faces are barely tested. No measured case had a halogen, a precursor or a large ligand, or was on Mo or a silicide.", "A random 162 steps were searched again on PET-MAD alone, about three times as hard and from another seed. In rev-vdW-DF2 its top was over 0.1 eV lower (about 14% of a typical barrier) in 24, and that much higher in 11. Only 10 of the lower ones were converged saddles that lead to the products, and those were at most 0.5 eV lower.", "As a test of the program alone, VASP made r²SCAN+rVV10 single points on the same structures for 1099 steps of smaller fragments without spin. Its barriers differed from our DFT code's by a mean 0.004 eV (0.6% of their mean size), and by at most 0.03."], "outcome": "The top is a saddle that was converged on DFT's forces, with a negative curvature along its mode. DFT relaxations from its two sides gave the structures before and after it. Those could stop at 0.05 eV/Å, so either may be a shelf and no true minimum.", "top_above_the_reactants_eV": {"rev-vdW-DF2": 0.27, "r²SCAN+rVV10": 0.23, "optB88-vdW": 0.36, "RPBE": 0.3, "range": "0.13 eV, 45% of their mean size (0.13 eV without RPBE)"}, "reaction_energy_eV": {"rev-vdW-DF2": -0.42, "r²SCAN+rVV10": -0.51, "optB88-vdW": -0.34, "RPBE": -0.4, "range": "0.17 eV, 41% of their mean size (0.17 eV without RPBE)", "signs": "agree"}, "rates": {"about": "By transition-state theory, at kT/h over the highest in free energy of the top and the two sides, with no tunnelling, diffusion or count of equivalent paths. Where two fragments meet, a constant is per site, and is to be multiplied by both coverages. The adsorbate's atoms vibrate harmonically on a rigid slab, with imaginary modes and those under 50 cm⁻¹ raised to that, which understates the entropy of what is loosely bound.", "°C": [200, 300, 400], "forward": {"rev-vdW-DF2_zero_point_change_to_the_top_eV": -0.13, "rev-vdW-DF2_prefactor_over_the_top_at_300_°C_per_s": "5.6e+12", "log10_rate_constant_per_s": {"rev-vdW-DF2": [11.3, 11.6, 11.8], "r²SCAN+rVV10": [11.6, 11.9, 12.1], "optB88-vdW": [10.2, 10.7, 11.1], "RPBE": [10.9, 11.2, 11.5], "range": [1.4, 1.2, 1.0], "range_without_RPBE": [1.4, 1.2, 1.0]}}, "backward": {"rev-vdW-DF2_zero_point_change_to_the_top_eV": -0.02, "rev-vdW-DF2_prefactor_over_the_top_at_300_°C_per_s": "5.4e+12", "log10_rate_constant_per_s": {"rev-vdW-DF2": [5.6, 6.9, 7.8], "r²SCAN+rVV10": [5.0, 6.4, 7.4], "optB88-vdW": [5.3, 6.7, 7.6], "RPBE": [5.4, 6.7, 7.7], "range": [0.6, 0.5, 0.4], "range_without_RPBE": [0.6, 0.5, 0.4]}}}, "in_rev-vdW-DF2": {"apart": {"CH2C(C)OH*": "C to 3 Rh; C to 1 Rh", "CHC(C)OH*": "C to 3 Rh; C to 2 Rh", "H*": "H to 2 Rh"}, "along_the_path": {"before": {"eV_against_the_top_on_the_structures_mesh": -0.26, "parting_C3–H4_Å": 1.15, "bonded": "C to 3 Rh; C to 1 Rh; C to 2 Rh; H to 1 Rh"}, "top": {"eV_against_the_top_on_the_structures_mesh": 0.0, "parting_C3–H4_Å": 1.56, "bonded": "C to 3 Rh; C to 1 Rh; C to 2 Rh; H to 1 Rh"}, "after": {"eV_against_the_top_on_the_structures_mesh": -0.65, "parting_C3–H4_Å": 2.74, "bonded": "C to 3 Rh; C to 2 Rh; H to 2 Rh"}}, "at_the_top": {"bonds_to_the_slab_Å": {"C1–Rh(s)": [1.95, 2.0, 2.02], "C2–Rh(s)": [2.53], "C3–Rh(s)": [2.08, 2.12], "H4–Rh(s)": [1.62]}, "own_bonds_Å": {"C1–C2": 1.44, "C2–C3": 1.43, "C3–H5": 1.1, "C2–O6": 1.35, "O6–H7": 0.99}, "bader_charge_e": -0.39, "bader_charges_e": {"C1": -0.33, "C2": 0.57, "C3": -0.2, "H4": 0.01, "H5": 0.08, "O6": -1.07, "H7": 0.56}, "work_function_eV": {"clean": 5.15, "with_it": 4.98}, "d_band_centre_of_the_bonded_atoms_when_clean_eV": -1.76, "largest_move_of_a_slab_atom_Å": 0.13, "wavenumbers_cm-1": "822i 90 176 272 294 380 394 457 529 590 621 653 887 958 1093 1172 1306 1398 1847 3011 3416", "structure_Å": "C1 0.00 0.00 0.09; C2 -0.72 -0.31 1.30; C3 -1.22 -1.63 1.53; H4 -0.05 -2.65 1.59; H5 -1.63 -1.83 2.53; O6 -0.88 0.64 2.25; H7 -0.54 1.49 1.87; Rh(s) 0.81 -1.21 -1.27; Rh(s) -1.31 0.53 -1.36; Rh(s) 1.18 1.40 -0.61; Rh(s) -2.72 -1.25 0.09; Rh(s) -0.60 -3.01 0.11"}}, "run_times": ["a search for a fragment's poses with the learned potential PET-MAD (79 atoms): 548 s on 16 vCPUs (Intel Xeon).", "a search for a step's saddles with the learned potential PET-MAD (79 atoms): 525 s on 16 vCPUs (AMD EPYC).", "rev-vdW-DF2 search for a saddle and its ends in our DFT code, with the learned potential PET-MAD choosing the steps (79 atoms): 698 s on 16 vCPUs (AMD EPYC).", "rev-vdW-DF2 relaxation of a slab in our DFT code (72 atoms): 34 s on 16 vCPUs (AMD EPYC).", "rev-vdW-DF2 single point on a slab in our DFT code, with a search for lower electronic states, 3 runs (72 to 79 atoms): 25 to 687 s each on 16 vCPUs (AMD EPYC, Intel Xeon).", "r²SCAN+rVV10 single point on a slab in our DFT code, with a search for lower electronic states, 2 runs (72 to 79 atoms): 122 to 473 s each on 16 vCPUs (AMD EPYC, Intel Xeon).", "optB88-vdW single point on a slab in our DFT code, with a search for lower electronic states, 2 runs (72 to 79 atoms): 38 to 49 s each on 16 vCPUs (AMD EPYC).", "RPBE single point on a slab in our DFT code, with a search for lower electronic states, 2 runs (72 to 79 atoms): 29 to 105 s each on 16 vCPUs (AMD EPYC, Intel Xeon).", "searches for saddles and their ends with a learned potential, and not DFT (79 atoms): 15 s on one shared H100.", "rev-vdW-DF2 force constants of an adsorbate by finite differences in our DFT code, 2 runs (79 atoms): 302 to 433 s each on 16 vCPUs (AMD EPYC)."]}